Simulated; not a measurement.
{"formula": "ThTl4Po4", "space_group": "C2/m", "property": "electric field gradients and quadrupole couplings", "method": {"name": "r²SCAN+rVV10", "program": "dft", "known_error": "In our tests on 74 crystals, 83 quadrupole couplings of various elements lay typically 10% from the measured ones, and within 25% four times in five, though small ones can be far off."}, "notes": ["The gradients are for atoms at rest. Vzz is the tensor's principal value of largest size. A coupling is the size of eQVzz/h, for the isotope's tabulated quadrupole moment Q (Stone, IAEA, INDC(NDS)-0833, 2021). A site's number counts its element's sites in the structure's order.", "Spin–orbit coupling is left out, which can move the gradients at and beside Th, Tl and Po. In our tests it moved some heavy elements' by next to nothing, and Bi's in Bi₂Se₃ by over half.", "The remaining notes are on the crystal's structure and ground state.", "Nearly all the compounds of Po from which the hull is built are copies of like elements' compounds, so a missing competing phase is likelier than usual.", "The ground state's two gaps alone don't show whether spin–orbit coupling has inverted the bands.", "Without spin–orbit coupling, the gap in r²SCAN+rVV10 of a compound of Pb, Bi or Po can be far wider than the real one, as it is in PbTe and Bi₂Te₃.", "With spin–orbit coupling a gap in r²SCAN+rVV10 is usually too narrow, unless the bands are inverted, so it needn't be nearer the real one than the gap without."], "caution": "The crystal's structure or ground state is in some doubt; see the notes after the results.", "structure": {"cell": {"a": 14.996, "b": 4.718, "c": 11.019, "beta": 118.77}, "sites": [["Th", "2a", 0, 0, 0], ["Tl", "4i", 0.1885, 0, 0.745], ["Tl", "4i", 0.429, 0, 0.5959], ["Po", "4i", 0.1759, 0, 0.3138], ["Po", "4i", 0.3824, 0, 0.0678]], "relaxed_in": "r²SCAN+rVV10", "starting_structure": "a guess, made by putting other elements into another crystal's structure, with its cell estimated from like compounds, by learned potentials and a fit to DFT's volumes"}, "values": {"sites": {"Th": {"Vzz_1e21_V_per_m2": -8.6, "asymmetry": 0.78, "Vzz_axis": "towards a neighbouring Po", "isotope": "229Th", "quadrupole_coupling_size_MHz": 647, "highest_NQR_line_MHz": 177}, "Tl1": {"Vzz_1e21_V_per_m2": 1.58, "asymmetry": 0.73}, "Tl2": {"Vzz_1e21_V_per_m2": 7.73, "asymmetry": 0.78}, "Po1": {"Vzz_1e21_V_per_m2": -41.7, "asymmetry": 0.07}, "Po2": {"Vzz_1e21_V_per_m2": 29.8, "asymmetry": 0.05}}}, "ground_state": {"method": "r²SCAN+rVV10", "program": "dft", "energy_above_hull_meV_per_atom": 16, "magnetic_order": "none"}, "notes_on_the_results": {"notes": ["We haven't compared a gradient at Th, Tl1, Tl2, Po1 and Po2 with measurement, so the known error doesn't cover it.", "The remaining notes are on the crystal's structure and ground state.", "The crystal's strongest bonds, judged by their lengths, formed layers before its relaxation, and now form a three-dimensional network."]}, "run_times": {"this_property": ["r²SCAN+rVV10 single point with electric field gradients (9 atoms, 108 k-points): 54 s on 4 vCPUs (Intel Xeon)."]}}